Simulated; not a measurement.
{"formula": "Na3La2PuSe6", "space_group": "C2/m", "property": "relaxed structure and formation energy", "method": {"name": "r²SCAN+rVV10", "program": "dft", "known_error": "On compounds of Pa to Cm in our tests, with or without rVV10, it missed over 50 measured formation enthalpies by 0.07 to 0.08 eV per atom and 147 volumes by 2.2% on average."}, "notes": ["A learned potential took the relaxation's first steps, and DFT finished it. No distortion of lower symmetry was looked for, except any that an order of spins or orbitals brings, so the crystal may be unstable against one.", "The values with spin–orbit coupling rest on a further run, with no atom moved and the spins started along c. All the others leave it out. With Pa to Cm we haven't tested the coupling's effect on the formation energy against measurement, and it can differ much between functionals and between programs.", "The hull is built from a list of measured and predicted phases of these elements, in the same method. Most of those were relaxed by a learned potential and then loosely by DFT, which in a few left the potential's cell as it was.", "In our tests the cohesive energies of Th to Cm missed by up to 1 eV per atom.", "The density takes Pu's mass number as 244.", "A label such as Na1 counts that element's sites, in the structure's order.", "The formation energy is relative to bcc Na, double hcp La, distorted δ-Pu (not its usual form, antiferromagnetic in r²SCAN+rVV10, unlike the real metal) and trigonal Se.", "Our list of phases has no other structure of this formula, so none was compared.", "A partly filled 5f shell has several states in r²SCAN, and a calculation can end in one that is up to 0.1 eV per atom above the lowest, with another gap and another ranking of the magnetic orders.", "The moments on plutonium are the spins alone, without the orbital moment, which opposes the spin and is usually as large or larger. The real moments on plutonium, and their order, may be quite different, or they may vanish. With five 5f electrons plutonium's real moment is about 1 μB at most, and with six it is zero, so a larger spin here doesn't mean a larger real moment.", "Plutonium has no stable isotope, so this crystal is radioactive.", "With spin–orbit coupling a gap in r²SCAN+rVV10 is usually too narrow, so it needn't be nearer the real one than the gap without.", "r²SCAN+rVV10 can choose the wrong magnetic order, or give one to a crystal that really has none."], "caution": "Some of these results are doubtful; see the notes after them.", "structure": {"cell": {"a": 7.48, "b": 12.915, "c": 7.266, "beta": 110.01}, "sites": [["Na", "2a", 0, 0, 0], ["Na", "4g", 0, 0.3332, 0], ["La", "4h", 0, 0.1666, 0.5], ["Pu", "2d", 0, 0.5, 0.5], ["Se", "4i", 0.2529, 0, 0.7397], ["Se", "8j", 0.2437, 0.3367, 0.7408]], "relaxed_in": "r²SCAN+rVV10", "before_relaxation": {"source": "a calculated one from the Alexandria database", "space_group": "C2/m", "cell": {"a": 7.515, "b": 13.017, "c": 7.385, "beta": 109.83}, "sites": [["Na", "2a", 0, 0, 0], ["Na", "4g", 0, 0.3337, 0], ["La", "4h", 0, 0.1666, 0.5], ["Pu", "2d", 0, 0.5, 0.5], ["Se", "4i", 0.2524, 0, 0.7343], ["Se", "8j", 0.2416, 0.3371, 0.7358]]}}, "values": {"formation_energy_eV_per_atom": -1.929, "energy_above_hull_meV_per_atom": 1, "cohesive_energy_eV_per_atom": 4.58, "band_gap_eV": 0.97, "gap_is_direct": false, "least_direct_gap_eV": 0.98, "density_g_per_cm3": 5.36, "volume_Å3_per_atom": 27.48, "magnetic_order": "ferromagnetic", "kind_of_order_is_decided_in_this_method": false, "net_moment_μB_per_formula_unit": 5.0, "formation_energy_with_spin_orbit_eV_per_atom": -1.922, "band_gap_with_spin_orbit_eV": 0.86, "dimensions_of_bonding": 3, "is_polar": false, "nearest_neighbours_Å": {"Pu–Se": 2.94, "La–Se": 3.0, "Na–Se": 3.03}, "neighbours": {"Na1": "6 Se (4 at 3.03 and 2 at 3.10 Å) [NaSe₆ octahedron]", "Na2": "6 Se (4 at 3.04 and 2 at 3.09 Å) [NaSe₆ octahedron]", "La": "6 Se (4 at 3.00 and 2 at 3.01 Å) [LaSe₆ octahedron, angles 86 to 93°]", "Pu": "6 Se at 2.94 Å [PuSe₆ octahedron]", "Se1": "1 Pu at 2.94 Å, 2 La at 3.00 Å and 3 Na (2 at 3.04 and 1 at 3.10 Å)", "Se2": "1 Pu at 2.94 Å, 2 La at 3.00 and 3.01 Å and 3 Na (1 at 3.03, 1 at 3.04 and 1 at 3.09 Å)"}, "lowest_mixture_of_other_formulas": [{"formula": "NaLaSe2", "space_group": "R-3m", "share_of_atoms": 0.667, "formation_energy_eV_per_atom": -2.013, "structure_is_from": "the Materials Project"}, {"formula": "NaPuSe2", "space_group": "R-3m", "share_of_atoms": 0.333, "formation_energy_eV_per_atom": -1.763, "structure_is_by_analogy": true}], "energy_above_that_mixture_meV_per_atom": 1}, "notes_on_the_results": {"notes": ["Through its 6 Se, each Na shares edges with 6 Na, 4 La and 2 Pu, and corners with 4 La and 2 Pu. Through its 6 Se, La shares edges with 6 Na, 3 La and 3 Pu, and corners with 6 Na. Through its 6 Se, Pu shares edges with 6 Na and 6 La, and corners with 6 Na.", "The magnetic order is undecided, since the lowest states are too close to rank with confidence. The spins lie 7.3 Å or more apart and hardly couple, so they would be paramagnetic at all but the lowest temperatures.", "The band gap is indirect, from the zone-boundary point k = (0, 1, 0) to a point near k = (0.14, 0.71, −0.33). Both edges of the gap belong to the majority spin. The least direct gap within one spin lies at a point near k = (0, 0.73, 0). r²SCAN puts the filled 5f levels of plutonium too high and the empty ones too low, so the real gap may be much wider than r²SCAN's. Here k is in the reciprocal axes of the conventional cell."]}, "run_times": {"relaxation_and_ground_state": ["The learned potential PET-OMat, first guess at the structure, which DFT may not use (12 atoms): 8 s on 4 vCPUs (AMD EPYC).", "r²SCAN+rVV10 single point (12 atoms, 30 k-points, spin-polarised): 2.5 min on 4 vCPUs (Intel Xeon).", "r²SCAN+rVV10 single point, 9 runs (spin-polarised): from 54 s (24 atoms, 32 k-points, light settings) to 3.3 min (12 atoms, 192 k-points) on 16 vCPUs, summing to 14 min.", "r²SCAN+rVV10 single point (24 atoms, 90 k-points, spin-polarised): 6.3 min on 32 vCPUs (AMD EPYC).", "r²SCAN+rVV10 relaxation (12 atoms, 4×4×4 k-mesh, spin-polarised, 6 steps): 4.0 min on 16 vCPUs (Intel Xeon).", "r²SCAN+rVV10 relaxation (24 atoms, 90 k-points, spin-polarised, 4 steps): 27 min on 32 vCPUs (Intel Xeon).", "r²SCAN+rVV10 single point, with its SCF unconverged (24 atoms, 90 k-points, spin-polarised): 12 min on 16 vCPUs (Intel Xeon).", "r²SCAN+rVV10 relaxation, with its SCF unconverged (24 atoms, 90 k-points, spin-polarised): 9.7 min on 16 vCPUs (Intel Xeon).", "r²SCAN+rVV10 single point with band energies, 4 runs (12 atoms, spin-polarised): from 74 s (36 k-points, bands at 17 k-points) to 2.3 min (180 k-points, bands at 148 k-points) on 16 vCPUs (Intel Xeon), summing to 7.4 min.", "r²SCAN+rVV10+SOC single point with band energies, 2 runs (12 atoms, 36 k-points): 4.3 min (bands at 17 k-points) and 19 min (with a search for the band edges over many further k-points) on 16 vCPUs (Intel Xeon).", "Together these used 37 vCPU-hours."]}}